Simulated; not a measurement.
{"formula": "Sr2Sn", "space_group": "Pnma", "property": "core-level binding energy in X-ray photoemission", "of": {"line": "Sn 3d5/2"}, "method": {"name": "HSE06 without the valence electrons' spin–orbit coupling, with a core electron taken out of one atom in a supercell of 48 atoms, and the valence electrons relaxed (ΔSCF)", "program": "dft", "known_error": "In our tests without moments, this calculation in HSE06 put 15 measured lines of elements past Ti too low by 0.4 to 2.8 eV, so only differences between one element's crystals should be set against measurements."}, "notes": ["The hole leaves the supercell charged. The DFT code adds 0.13 eV for its periodic images, with the electrons' permittivity of 13.1 to 14.0 that it gives in r²SCAN.", "Counted from the valence band's top, an energy tells as much of that top as of the atom's charge, and a spectrum that is counted from the Fermi level would lie higher.", "The energies are the calculation's own, with no measured line to set their scale. In the supercell, the DFT code's search for a lower state of the electrons was off. Satellites, vibrations and surfaces are left out."], "caution": "The crystal's structure or ground state is in some doubt; see the notes after the results.", "structure": {"cell": {"a": 8.462, "b": 5.377, "c": 10.102}, "sites": [["Sr", "4c", 0.0205, 0.25, 0.1793], ["Sr", "4c", 0.1544, 0.25, 0.5745], ["Sn", "4c", 0.2518, 0.25, 0.8941]], "relaxed_in": "r²SCAN", "starting_structure": "a measured one from the Crystallography Open Database"}, "values": {"binding_energy_from_the_valence_band_top_eV": 481.16, "counted_from": "the valence band's top"}, "ground_state": {"method": "r²SCAN", "program": "dft", "energy_above_hull_meV_per_atom": 0, "magnetic_order": "none"}, "notes_on_the_results": {"notes": ["The same calculation in plain r²SCAN gives 483.64 eV. Part of that difference is the core's own, and alike in all of the element's crystals.", "The remaining notes are on the crystal's structure and ground state.", "Learned potentials relaxed some other structures of this formula and put them higher, and DFT didn't calculate them, so one may still be lower.", "At its size, the gap in r²SCAN is typically 20 to 40% too narrow, by our tests, and can be under half the real one."]}, "run_times": {"this_property": ["HSE06 single point (12 atoms, 16 k-points): 20 s on 16 vCPUs (AMD EPYC).", "r²SCAN DFPT permittivity and Born charges with their ground state (12 atoms, 90 k-points, further k-points of its own for the field's response): 91 s on 16 vCPUs (AMD EPYC).", "pydefect, image-charge correction: 2 s on 4 vCPUs (AMD EPYC).", "HSE06 ΔSCF core-level binding energy from a ground state and a spin-polarised core-hole run (48 atoms, 4 k-points): 28 min on 32 vCPUs (Intel Xeon).", "r²SCAN single point (12 atoms, 16 k-points): 8 s on 4 vCPUs (AMD EPYC).", "r²SCAN ΔSCF core-level binding energy from a ground state and a spin-polarised core-hole run (48 atoms, 4 k-points): 1.8 min on 16 vCPUs (AMD EPYC).", "Together these used 16 vCPU-hours."]}}